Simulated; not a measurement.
{"formula": "Mg2Cu9In", "space_group": "R-3m", "property": "Bader charges", "method": {"name": "r²SCAN, with Bader's analysis of the density", "program": "our DFT code", "known_error": "In our tests on over 100 crystals, our DFT code's and VASP's mean charges of an element differed by 0.01 e in the median, and by about 0.3 e at most, in perchlorates, where our DFT code's match a calculation with all the electrons."}, "notes": ["Sites are numbered by element in the order of the structure's list, and are given only where an element's atoms differ by 0.05 e or more.", "A Bader charge is not an oxidation state: in a salt it's usually smaller, and in an alloy it also counts how the atoms share the space.", "Our own script averages the atoms' charges, and gives any maximum of the density on a bond between two like atoms of a non-metal or metalloid to those atoms.", "Electrons between the atoms, as in an electride, count as an atom's unless the density has a maximum there."], "values": {"mean_charges_e": {"Mg": 1.57, "Cu": -0.4, "In": 0.48}, "charges_of_unlike_sites_e": {"Cu1": -0.7, "Cu2": -0.12, "Cu3": -0.45}, "mean_basin_volumes_Å3": {"Mg": 6.2, "Cu": 15.0, "In": 19.2}}, "structure": {"cell": {"a": 4.89, "c": 24.118}, "sites": [["Mg", "6c", 0, 0, 0.3565], ["Cu", "3a", 0, 0, 0], ["Cu", "6c", 0, 0, 0.1667], ["Cu", "18h", 0.1652, 0.8348, 0.7485], ["In", "3b", 0, 0, 0.5]], "relaxed_in": "r²SCAN", "starting_structure": "a calculated one from the Alexandria database"}, "ground_state": {"method": "r²SCAN", "program": "our DFT code", "energy_above_hull_meV_per_atom": 61, "magnetic_order": "none"}, "run_times": {"this_property": ["Our DFT code, r²SCAN single point with Bader charges (12 atoms, 500 k-points): 43 s on 4 vCPUs (Intel Xeon)."]}}